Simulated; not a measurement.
{"formula": "CaCo2AsN", "space_group": "Cmcm", "property": "orbital make-up of the electronic states", "method": {"name": "r²SCAN, with Löwdin's projections of the states", "program": "our DFT code", "known_error": "In our tests on 61 crystals, our DFT code and VASP agreed within 0.05 eV on a centre and 1 point on a share nine times in ten, but another choice of orbitals often changes a share by 10 to 60% of itself, and typically moves a centre by 0.1 eV, or by 0.3 for an early metal's d and 0.7 for a metal's p."}, "notes": ["Our DFT code projects the states on free atoms' orbitals, made orthogonal by Löwdin's method, and our own script averages over energy, so counts and shares are approximate.", "A shell's centre is the mean energy of the middle 80% of its filled states, over all its element's atoms, and its marks are the means around their 10% and 90% points. Its count includes its share of the bonds, so a formally empty shell has one too.", "What a shell has below the lowest energy that is counted, as in the 2s bands of N, O and F, is left out, so its count can be short.", "Energies are from the Fermi level, and states are counted down to −12 eV, or −17 for As 4s. A shell may have gaps between its marks, so its centre is a mean and needn't be a level. Weight in a distant band can pull a mark far out, and the centre too.", "Densities of states are of both spins, and are converged to about 5%, except beside narrow peaks and in dips. Those at the Fermi level are averaged over about 0.1 eV, so beside a steep edge they take in its tail.", "The rest of the states lies in shells that aren't named, such as most elements' outer s, or in no orbital, as between the atoms. Most metals' empty p shells aren't projected on, so their neighbours' counts and shares take in part of that weight.", "The empty d shell of Ca is projected on for the shares, and not for the counts.", "The d shell of Ca is wide enough to take in part of the neighbours' states, so its weight at the Fermi level can be too high.", "The remaining notes are on the crystal's structure and ground state.", "r²SCAN can give a metal moments that are too large, or that the real one lacks, and can choose the wrong order."], "values": {"filled_shells": {"Co 3d": {"electrons_per_atom": 7.7, "centre_eV": -2.72, "lower_mark_eV": -5.3, "upper_mark_eV": -1.0}, "As 4s": {"electrons_per_atom": 1.6, "centre_eV": -12.54, "lower_mark_eV": -13.2, "upper_mark_eV": -9.0}, "As 4p": {"electrons_per_atom": 4.0, "centre_eV": -4.75, "lower_mark_eV": -6.6, "upper_mark_eV": -1.9}, "N 2p": {"electrons_per_atom": 4.4, "centre_eV": -4.68, "lower_mark_eV": -6.4, "upper_mark_eV": -1.7}}, "states_at_the_fermi_level_per_eV_per_atom": 0.6, "mean_states_per_eV_per_atom_in_ranges_from_the_fermi_level": {"−1.5 to 0 eV": 0.55, "−0.3 to 0 eV": 0.43, "0 to 0.3 eV": 0.79, "0 to 1.5 eV": 0.68}, "shares_at_the_fermi_level_percent": {"Co 3d": 66, "N 2p": 17, "Ca 3d": 7, "As 4p": 6, "As 4s": 1, "the rest": 4}, "states_at_the_fermi_level_per_eV_per_atom_of_its_element": {"Ca 3d": 0.2, "Co 3d": 0.99, "As 4s": 0.028, "As 4p": 0.19, "N 2p": 0.51}}, "structure": {"cell": {"a": 3.655, "b": 10.924, "c": 6.816}, "sites": [["Ca", "4c", 0, 0.4594, 0.25], ["Co", "8f", 0, 0.1593, 0.0507], ["As", "4c", 0, 0.7328, 0.25], ["N", "4a", 0, 0, 0]], "relaxed_in": "r²SCAN", "starting_structure": "a calculated one, made by putting other elements into a structure from the Materials Project or the Crystallography Open Database and relaxing it with the learned potential PET-OMat"}, "ground_state": {"method": "r²SCAN", "program": "our DFT code", "energy_above_hull_meV_per_atom": 0, "magnetic_order": "antiferromagnetic"}, "notes_on_the_results": {"notes": ["Within 1.5 eV of the Fermi level the density of states, per eV and atom and averaged over about 0.1 eV, is highest (1.23) at the lower end of that range. Within 1.5 eV of the Fermi level it is lowest (0.29) at −0.80 eV."]}, "run_times": {"this_property": ["Our DFT code, r²SCAN single point with density of states, 2 runs (20 atoms, 200 k-points, 1,080-point k-mesh for the density of states, spin-polarised): 2.8 to 4.1 min each on 16 vCPUs (AMD EPYC).", "Of these, the runs added for the analysis of the shells (methods run: r²SCAN) used 66 vCPU-minutes.", "Of these, the runs added for the analysis of the Fermi level (methods run: r²SCAN) used 44 vCPU-minutes.", "A calculation may also rest on runs that weren't added for it."]}}